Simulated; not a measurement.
{"formula": "FeAs4", "space_group": "C2/m", "property": "effective masses", "method": {"name": "r²SCAN without spin–orbit coupling or phonons, as the bare bands' conductivity masses, averaged over each edge's carriers at 300 K", "program": "The DFT code and BoltzTraP2 26.3.1", "known_error": "We have no test on the edges of a gap that may lie between d levels, whose masses depend strongly on the functional."}, "notes": ["A carrier's mass is the harmonic mean over directions.", "The distance to the next band is the least at one k-point, among the states within 0.1 eV of the edge.", "Coordinates of k are in the reciprocal axes of the conventional cell.", "The remaining notes are on the crystal's structure and ground state.", "r²SCAN puts the magnetic metals Cr, Fe and Co too low in energy beside many of their compounds, so one that has been made can seem unstable, most of all where that element is among its competing phases."], "caution": "Some of these results are doubtful; see the notes after them.", "structure": {"cell": {"a": 10.292, "b": 3.753, "c": 4.955, "beta": 108.92}, "sites": [["Fe", "2a", 0, 0, 0], ["As", "4i", 0.2209, 0, 0.323], ["As", "4i", 0.4419, 0, 0.2364]], "relaxed_in": "r²SCAN", "starting_structure": "a calculated one, made by putting other elements into a structure from the Materials Project or the Crystallography Open Database and relaxing it with the learned potential PET-OMat"}, "values": {"electron_mass_mₑ": 0.4, "electron_masses_by_direction_mₑ": {"at 9° from the normal to the bc plane": 0.29, "along b": 0.33, "at 9° from c": 0.93}, "electron_density_of_states_mass_mₑ": 0.4, "effective_density_of_conduction_states_at_300_K_per_cm3": 6.4e+18, "conduction_bottom_at": "zone-boundary point k = (0, 0, 0.5)", "distance_to_the_next_conduction_band_eV": 0.48, "hole_mass_mₑ": 0.24, "hole_masses_by_direction_mₑ": {"along b": 0.098, "at 18° from a": 0.57, "at 18° from the normal to the ab plane": 3.1}, "hole_density_of_states_mass_mₑ": 0.77, "effective_density_of_valence_states_at_300_K_per_cm3": 1.7e+19, "valence_top_at": "near k = (0.91, 0, −0.11)", "distance_to_the_next_valence_band_eV": 0.74}, "ground_state": {"method": "r²SCAN", "program": "dft", "energy_above_hull_meV_per_atom": 12, "magnetic_order": "none"}, "notes_on_the_results": {"notes": ["HSE06 puts the valence top at zone-boundary point k = (1, 0, 0), so the holes' masses may differ from these.", "The gap of these bands, 0.22 eV, is well under HSE06's with spin–orbit coupling, 0.65, but HSE06 can overstate the gaps of such compounds, so either may be the nearer.", "The remaining notes are on the crystal's structure and ground state.", "In r²SCAN, a gap as narrow as this crystal's is often half the real one, or less."]}, "run_times": {"this_property": ["r²SCAN single point with band energies, 6 runs (5 atoms, 240 k-points): from 8 s (bands at 1 k-point) to 13 s (bands at 320 k-points) on 4 vCPUs (AMD EPYC), summing to 72 s.", "BoltzTraP2, band interpolation and Boltzmann transport (5 atoms, 3 bands, 686 irreducible k-points): 13 s on 4 vCPUs (Intel Xeon).", "Together these used 5.7 vCPU-minutes."]}}